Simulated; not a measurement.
{"formula": "KMnInF6", "space_group": "P-31c", "property": "orbital make-up of the electronic states", "method": {"name": "r²SCAN+U (U = 1.7 eV on Mn), with Löwdin's projections of the states", "program": "our DFT code", "known_error": "In our tests on eleven compounds of Cr to Ni, VASP's U, which acts on other orbitals than our DFT code's, gave the d states 1 to 9 points more of the valence edge, in one made the lowest empty state another band's, and moved the d states' centre up by up to 0.4 eV and the anion's p down by up to 0.6 in the five where those were compared, while another choice of orbitals often changes a share by 10 to 60% of itself."}, "notes": ["Our DFT code projects the states on free atoms' orbitals, made orthogonal by Löwdin's method, and our own script averages over energy, so counts and shares are approximate.", "A shell's centre is the mean energy of the middle 80% of its filled states, over all its element's atoms, and its marks are the means around their 10% and 90% points. Its count includes its share of the bonds, so a formally empty shell has one too.", "What a shell has below the lowest energy that is counted, as in the 2s bands of N, O and F, is left out, so its count can be short.", "Energies are from the valence-band top, and states are counted down to −12 eV, or −17 for K 3p and In 5s. A shell may have gaps between its marks, so its centre is a mean and needn't be a level. Weight in a distant band can pull a mark far out, and the centre too.", "The U lowers the filled states of the shell that it acts on and raises the empty ones, so these figures depend on its size.", "The shares of the highest filled and the lowest empty state are means over any states that are degenerate with them. Those within 0.3 eV can differ, since a flatter band nearby can outweigh that state.", "These states are calculated without spin–orbit coupling, which would split In 5p.", "The remaining notes are on the crystal's structure and ground state.", "In our tests on five chlorides and bromides, the gap in r²SCAN with a U was up to 1.5 eV too narrow. We have tested no fluoride, whose gap may be several eV too narrow.", "r²SCAN+U can choose the wrong magnetic order, or give one to a crystal that really has none."], "caution": "Some of these results are doubtful; see the notes after them.", "values": {"filled_shells": {"K 3p": {"electrons_per_atom": 6.0, "centre_eV": -11.46, "lower_mark_eV": -11.5, "upper_mark_eV": -11.4}, "Mn 3d": {"electrons_per_atom": 5.1, "centre_eV": -1.56, "lower_mark_eV": -4.7, "upper_mark_eV": 0.0}, "In 5s": {"electrons_per_atom": 0.4, "centre_eV": -6.37, "lower_mark_eV": -6.5, "upper_mark_eV": -6.1}, "In 5p": {"electrons_per_atom": 0.5, "centre_eV": -4.91, "lower_mark_eV": -5.2, "upper_mark_eV": -3.7}, "F 2p": {"electrons_per_atom": 5.7, "centre_eV": -3.89, "lower_mark_eV": -5.3, "upper_mark_eV": -3.0}}, "shares_within_0.3_eV_of_the_valence_band_top_percent": {"Mn 3d": 69, "F 2p": 28, "In 5p": 1, "the rest": 2}, "shares_within_0.3_eV_of_the_conduction_band_bottom_percent": {"In 5s": 26, "F 2p": 10, "In 5p": 1, "the rest": 63}, "shares_of_the_highest_filled_state_percent": {"Mn 3d": 68, "F 2p": 30, "the rest": 2}, "shares_of_the_lowest_empty_state_percent": {"In 5s": 23, "F 2p": 8, "the rest": 68}, "other_spins_edge_below_the_valence_band_top_eV": 2.93, "other_spins_edge_above_the_conduction_band_bottom_eV": 0.21, "top_and_bottom_have_opposite_spins": false}, "structure": {"cell": {"a": 5.667, "c": 11.02}, "sites": [["K", "2b", 0, 0, 0], ["Mn", "2c", "1/3", "2/3", 0.25], ["In", "2d", "2/3", "1/3", 0.25], ["F", "12i", 0.0057, 0.3766, 0.6483]], "relaxed_in": "r²SCAN+U (U = 1.7 eV on Mn)", "starting_structure": "a calculated one from the Alexandria database"}, "ground_state": {"method": "r²SCAN+U", "program": "our DFT code", "energy_above_hull_meV_per_atom": 25, "magnetic_order": "ferromagnetic", "kind_of_order_is_decided_in_this_method": false}, "notes_on_the_results": {"notes": ["The highest energy at which K 3p holds most of the states is −11.44 eV, and the next band begins 4.95 eV above that.", "The rest of the states lies in shells that aren't named, such as most elements' outer s, or in no orbital, as between the atoms. At the conduction-band bottom it is so large that the named shells are a poor description. Most metals' empty p shells aren't projected on, so their neighbours' counts and shares take in part of that weight.", "The remaining notes are on the crystal's structure and ground state.", "The magnetic order is undecided, since the lowest states are too close to rank with confidence.", "The gap depends on the order: in r²SCAN+U and on the same k-points, another state, with opposed spins and no net moment, has a gap that is 0.11 eV wider."]}, "run_times": {"this_property": ["Our DFT code, r²SCAN+U single point with density of states (18 atoms, 75 k-points, 720-point k-mesh for the density of states, spin-polarised): 58 s on 16 vCPUs (Intel Xeon)."]}}